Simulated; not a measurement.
{"pair": "Ga–Rb", "atomic_numbers": [31, 37], "series": ["Short-range repulsion between Ga and another atom", "Short-range repulsion between Rb and another atom"], "about": "The energy of two neutral atoms as they're pushed together, over that of the separate atoms in the same method. It sets how an ion scatters and slows in plasma etching, sputtering and implantation. Each value is that of the lowest electronic state found with the nuclei at rest. A real collision can be too fast to stay in that state, and can eject electrons, and in a solid the neighbours change the last few eV.", "method": "All-electron calculations in PySCF, spin-unrestricted, with scalar relativity (spin-free X2C), Gaussian nuclei, density fitting and no spin–orbit coupling. The basis is Dyall's uncontracted all-electron triple-zeta one, to which we added even-tempered diffuse functions, and d and f functions in its gaps. It has no counterpoise correction. Of the functionals, r²SCAN is the main one, and only ωB97M-V has a term for dispersion.", "search": "At each distance r²SCAN searched the spins and the numbers of filled σ, π, δ and φ orbitals, in the like double-zeta basis, with real orbitals and the symmetry C2v. It moved one electron at a time, tried the neighbouring distances' configurations and orbitals, and tried opposite spins on the two atoms. The other methods ranked up to twelve of its configurations within 2 eV of its lowest, in that basis. Its own lowest few and each of theirs were then run in the triple-zeta basis, where each method gives its lowest. They all start from r²SCAN's orbitals, so they can miss a state that it puts higher or lacks, as where Hartree–Fock would part the two spins further, or slide into another of the same symmetry. No solution's stability was tested, so one may be a saddle point, and too high. For each free atom, up to eight within 2 eV were run in every method. A d-block atom was also run from every high-spin filling of its s and d orbitals, and of their hybrids. Under about 100 eV, Hartree–Fock then made a like search of its own for the pair, and gives the lower of its two results. MP2 and CCSD(T) weren't run on that search's states.", "correlated_methods": "CCSD(T) is unrestricted MP2 in the triple-zeta basis, plus the difference between CCSD(T) and MP2 in the double-zeta one, without its highest empty orbitals. For the pair it's the lowest over the configurations that are lowest in r²SCAN, ωB97M-V or MP2. A run with an amplitude over 0.6 has broken down, and isn't counted, for the pair or for an atom. CCSD(T) also needs the same Hartree–Fock determinant in both bases. So under 100 eV it isn't given where a jump in the difference between their MP2 correlation energies suggests otherwise, as at about 0.2% of points. MP2 and CCSD(T) correlate the outer 22 of the 68 electrons, and are given only at distances where a gap still lies between those and the rest. In MP2 tests of four heavy pairs that freeze shallow shells, that raised the repulsion by up to 4% at 20 to 110 eV, and by up to 16% at a few eV.", "formulas": "ZBL, Kr–C and Molière aren't calculations of this pair. They're the general screened Coulomb formulas that simulators of sputtering and implantation use, with the last two on Firsov's screening length, as in SDTrimSP's manual (Mutzke et al., report IPP 2019-02).", "numerical_checks": "A sample of 89 pairs was searched again, about twice as widely. Atoms with open d shells are the hardest to search, and there is one such atom in 39 of those pairs, and two in 14. Of the sample's 1845 distances, the second search was over 0.05 eV lower at 5 (at worst by 0.08 eV, for Mg–La at 2.2 Å, or 4% of its energy of 2.11 eV), and the first at 4 (at worst by 0.12 eV, for Br–Zr at 2 Å, or 7.1% of its energy of -1.67 eV). At 24 test geometries of 12 pairs, a much finer grid, exact integrals on the same density, and dropping fewer nearly dependent functions each moved r²SCAN's repulsion by at most 0.004 eV, and at most 0.7%.", "lab_check": "This sort of pair hasn't been checked against measurements, which we have only for pairs of noble gases. Pairs of noble gases missed our check against 26 curves of 14 pairs, which were fitted to the scattering of fast beams between 1954 and 1974, and mostly come from one review (Leonas, Sov. Phys. Usp. 15, 266 (1973)). At the middles of those curves, from 0.4 to 78 eV, r²SCAN's closest approach is off by a mean 5.4% (the mark was 5%, the signed mean is +3.7% and the worst 13%), CCSD(T)'s by 5.4% and the ZBL formula's by 9.7%. In its changes between pairs, of a mean 0.61 Å, r²SCAN is off by 21% (the mark was a third), with the right sign in 219 of the 222 over 0.1 Å.", "free_atoms_in_r²SCAN": {"Ga": {"spin": 1, "highest_filled_level_eV": -3.18}, "Rb": {"spin": 1, "highest_filled_level_eV": -2.49}}, "energies_eV": [{"distance_Å": 0.25, "r²SCAN": 11600.3, "LDA": 11576.9, "PBE0": 11594.0, "ωB97M-V": 11600.3, "Hartree–Fock": 11605.6, "ZBL": 11702.2, "Kr–C": 11460.6, "Molière": 11509.1}, {"distance_Å": 0.3, "r²SCAN": 7484.8, "LDA": 7467.2, "PBE0": 7480.2, "ωB97M-V": 7485.1, "Hartree–Fock": 7490.0, "ZBL": 7564.3, "Kr–C": 7453.2, "Molière": 7763.3}, {"distance_Å": 0.35, "r²SCAN": 5000.8, "LDA": 4987.3, "PBE0": 4997.9, "ωB97M-V": 5001.8, "Hartree–Fock": 5005.4, "ZBL": 5105.4, "Kr–C": 5048.5, "Molière": 5479.4}, {"distance_Å": 0.4, "r²SCAN": 3497.3, "LDA": 3485.2, "PBE0": 3496.3, "ωB97M-V": 3499.3, "Hartree–Fock": 3508.5, "MP2": 3503.0, "CCSD(T)": 3504.6, "ZBL": 3564.1, "Kr–C": 3528.0, "Molière": 3992.1}, {"distance_Å": 0.45, "r²SCAN": 2497.6, "LDA": 2486.6, "PBE0": 2495.9, "ωB97M-V": 2498.8, "Hartree–Fock": 2505.3, "MP2": 2503.1, "CCSD(T)": 2503.2, "ZBL": 2556.5, "Kr–C": 2528.0, "Molière": 2975.7}, {"distance_Å": 0.5, "r²SCAN": 1825.3, "LDA": 1816.1, "PBE0": 1823.6, "ωB97M-V": 1826.2, "Hartree–Fock": 1830.3, "MP2": 1829.5, "CCSD(T)": 1829.3, "ZBL": 1874.8, "Kr–C": 1849.4, "Molière": 2255.7}, {"distance_Å": 0.6, "r²SCAN": 1043.7, "LDA": 1037.4, "PBE0": 1043.6, "ωB97M-V": 1045.6, "Hartree–Fock": 1049.9, "MP2": 1048.5, "CCSD(T)": 1048.2, "ZBL": 1062.0, "Kr–C": 1040.8, "Molière": 1343.2}, {"distance_Å": 0.7, "r²SCAN": 578.3, "LDA": 574.2, "PBE0": 578.3, "ωB97M-V": 579.6, "Hartree–Fock": 581.4, "MP2": 579.4, "CCSD(T)": 579.6, "ZBL": 633.9, "Kr–C": 617.1, "Molière": 826.3}, {"distance_Å": 0.8, "r²SCAN": 336.5, "LDA": 333.5, "PBE0": 336.8, "ωB97M-V": 337.8, "Hartree–Fock": 339.3, "MP2": 337.0, "CCSD(T)": 337.3, "ZBL": 393.4, "Kr–C": 380.4, "Molière": 519.7}, {"distance_Å": 0.9, "r²SCAN": 207.9, "LDA": 205.5, "PBE0": 208.3, "ωB97M-V": 209.1, "Hartree–Fock": 210.8, "MP2": 208.2, "CCSD(T)": 208.6, "ZBL": 251.6, "Kr–C": 241.5, "Molière": 332.3}, {"distance_Å": 1.0, "r²SCAN": 134.5, "LDA": 132.5, "PBE0": 135.0, "ωB97M-V": 135.6, "Hartree–Fock": 137.7, "MP2": 134.9, "CCSD(T)": 135.4, "ZBL": 164.9, "Kr–C": 156.7, "Molière": 215.2}, {"distance_Å": 1.1, "r²SCAN": 89.6, "LDA": 87.85, "PBE0": 90.08, "ωB97M-V": 90.6, "Hartree–Fock": 92.92, "MP2": 89.99, "CCSD(T)": 90.56, "ZBL": 110.4, "Kr–C": 103.4, "Molière": 140.8}, {"distance_Å": 1.2, "r²SCAN": 60.64, "LDA": 59.1, "PBE0": 61.11, "ωB97M-V": 61.54, "Hartree–Fock": 63.95, "MP2": 61.06, "CCSD(T)": 61.64, "ZBL": 75.34, "Kr–C": 69.18, "Molière": 92.85}, {"distance_Å": 1.3, "r²SCAN": 41.42, "LDA": 40.09, "PBE0": 41.88, "ωB97M-V": 42.23, "Hartree–Fock": 44.56, "MP2": 41.87, "CCSD(T)": 42.41, "ZBL": 52.28, "Kr–C": 46.74, "Molière": 61.67}, {"distance_Å": 1.4, "r²SCAN": 28.52, "LDA": 27.39, "PBE0": 28.95, "ωB97M-V": 29.25, "Hartree–Fock": 31.39, "MP2": 29.01, "CCSD(T)": 29.46, "ZBL": 36.85, "Kr–C": 31.84, "Molière": 41.21}, {"distance_Å": 1.5, "r²SCAN": 19.81, "LDA": 18.86, "PBE0": 20.21, "ωB97M-V": 20.46, "Hartree–Fock": 22.39, "MP2": 20.32, "CCSD(T)": 20.69, "ZBL": 26.35, "Kr–C": 21.84, "Molière": 27.68}, {"distance_Å": 1.6, "r²SCAN": 13.88, "LDA": 13.09, "PBE0": 14.26, "ωB97M-V": 14.47, "Hartree–Fock": 16.18, "MP2": 14.41, "CCSD(T)": 14.7, "ZBL": 19.08, "Kr–C": 15.06, "Molière": 18.67}, {"distance_Å": 1.8, "r²SCAN": 6.923, "LDA": 6.366, "PBE0": 7.252, "ωB97M-V": 7.418, "Hartree–Fock": 8.778, "MP2": 7.458, "CCSD(T)": 7.635, "ZBL": 10.37, "Kr–C": 7.256, "Molière": 8.593}, {"distance_Å": 2.0, "r²SCAN": 3.4, "LDA": 3.004, "PBE0": 3.681, "ωB97M-V": 3.815, "Hartree–Fock": 4.916, "MP2": 3.886, "CCSD(T)": 4.006, "ZBL": 5.859, "Kr–C": 3.545, "Molière": 4.005}, {"distance_Å": 2.2, "r²SCAN": 1.519, "LDA": 1.24, "PBE0": 1.756, "ωB97M-V": 1.857, "Hartree–Fock": 2.755, "MP2": 1.926, "CCSD(T)": 2.019, "ZBL": 3.417, "Kr–C": 1.75, "Molière": 1.885}, {"distance_Å": 2.4, "r²SCAN": 0.5, "LDA": 0.318, "PBE0": 0.706, "ωB97M-V": 0.776, "Hartree–Fock": 1.502, "MP2": 0.838, "CCSD(T)": 0.912, "ZBL": 2.042, "Kr–C": 0.872, "Molière": 0.895}, {"distance_Å": 2.6, "r²SCAN": -0.029, "LDA": -0.129, "PBE0": 0.159, "ωB97M-V": 0.206, "Hartree–Fock": 0.788, "MP2": 0.264, "CCSD(T)": 0.32, "ZBL": 1.244, "Kr–C": 0.437, "Molière": 0.428}, {"distance_Å": 2.8, "r²SCAN": -0.27, "LDA": -0.456, "PBE0": -0.117, "ωB97M-V": -0.057, "Hartree–Fock": 0.409, "MP2": 0.004, "CCSD(T)": 0.042, "ZBL": 0.769, "Kr–C": 0.221, "Molière": 0.206}], "closest_approach": {"about": "The turning point of a head-on collision with that energy in the centre-of-mass frame, by interpolating each method's energies.", "values": [{"energy_eV": 1, "distance_Å": {"r²SCAN": 2.286, "LDA": 2.241, "PBE0": 2.33, "ωB97M-V": 2.348, "Hartree–Fock": 2.527, "MP2": 2.362, "CCSD(T)": 2.379, "ZBL": 2.69, "Kr–C": 2.36, "Molière": 2.37}, "formulas'_errors_in_%_of_r²SCAN's_distance": {"ZBL": 17.7, "Kr–C": 3.2, "Molière": 3.7}, "of_the_methods_but_Hartree–Fock": {"spread_in_%_of_r²SCAN's_distance": 6.0, "against_ZBL": "all stop the atoms closer together"}}, {"energy_eV": 3, "distance_Å": {"r²SCAN": 2.033, "LDA": 2.0, "PBE0": 2.058, "ωB97M-V": 2.069, "Hartree–Fock": 2.171, "MP2": 2.076, "CCSD(T)": 2.087, "ZBL": 2.25, "Kr–C": 2.047, "Molière": 2.076}, "formulas'_errors_in_%_of_r²SCAN's_distance": {"ZBL": 10.6, "Kr–C": 0.7, "Molière": 2.1}, "of_the_methods_but_Hartree–Fock": {"spread_in_%_of_r²SCAN's_distance": 4.3, "against_ZBL": "all stop the atoms closer together"}}, {"energy_eV": 10, "distance_Å": {"r²SCAN": 1.694, "LDA": 1.674, "PBE0": 1.704, "ωB97M-V": 1.71, "Hartree–Fock": 1.756, "MP2": 1.71, "CCSD(T)": 1.717, "ZBL": 1.812, "Kr–C": 1.712, "Molière": 1.761}, "formulas'_errors_in_%_of_r²SCAN's_distance": {"ZBL": 7.0, "Kr–C": 1.0, "Molière": 3.9}, "of_the_methods_but_Hartree–Fock": {"spread_in_%_of_r²SCAN's_distance": 2.5, "against_ZBL": "all stop the atoms closer together"}}, {"energy_eV": 30, "distance_Å": {"r²SCAN": 1.386, "LDA": 1.376, "PBE0": 1.39, "ωB97M-V": 1.393, "Hartree–Fock": 1.413, "MP2": 1.391, "CCSD(T)": 1.395, "ZBL": 1.461, "Kr–C": 1.416, "Molière": 1.48}, "formulas'_errors_in_%_of_r²SCAN's_distance": {"ZBL": 5.4, "Kr–C": 2.1, "Molière": 6.7}, "of_the_methods_but_Hartree–Fock": {"spread_in_%_of_r²SCAN's_distance": 1.4, "against_ZBL": "all stop the atoms closer together"}}, {"energy_eV": 100, "distance_Å": {"r²SCAN": 1.072, "LDA": 1.068, "PBE0": 1.074, "ωB97M-V": 1.075, "Hartree–Fock": 1.081, "MP2": 1.073, "CCSD(T)": 1.075, "ZBL": 1.125, "Kr–C": 1.108, "Molière": 1.182}, "formulas'_errors_in_%_of_r²SCAN's_distance": {"ZBL": 4.9, "Kr–C": 3.3, "Molière": 10.2}, "of_the_methods_but_Hartree–Fock": {"spread_in_%_of_r²SCAN's_distance": 0.7, "against_ZBL": "all stop the atoms closer together"}}, {"energy_eV": 300, "distance_Å": {"r²SCAN": 0.823, "LDA": 0.821, "PBE0": 0.823, "ωB97M-V": 0.824, "Hartree–Fock": 0.825, "MP2": 0.823, "CCSD(T)": 0.823, "ZBL": 0.86, "Kr–C": 0.852, "Molière": 0.923}, "formulas'_errors_in_%_of_r²SCAN's_distance": {"ZBL": 4.5, "Kr–C": 3.5, "Molière": 12.2}, "of_the_methods_but_Hartree–Fock": {"spread_in_%_of_r²SCAN's_distance": 0.3, "against_ZBL": "all stop the atoms closer together"}}, {"energy_eV": 1000, "distance_Å": {"r²SCAN": 0.607, "LDA": 0.606, "PBE0": 0.607, "ωB97M-V": 0.608, "Hartree–Fock": 0.608, "MP2": 0.608, "CCSD(T)": 0.608, "ZBL": 0.611, "Kr–C": 0.607, "Molière": 0.66}, "formulas'_errors_in_%_of_r²SCAN's_distance": {"ZBL": 0.6, "Kr–C": 0.0, "Molière": 8.7}, "of_the_methods_but_Hartree–Fock": {"spread_in_%_of_r²SCAN's_distance": 0.3, "against_ZBL": "all stop the atoms closer together"}}, {"energy_eV": 3000, "distance_Å": {"r²SCAN": 0.4224, "LDA": 0.4218, "PBE0": 0.4223, "ωB97M-V": 0.4225, "Hartree–Fock": 0.4229, "MP2": 0.4226, "CCSD(T)": 0.4226, "ZBL": 0.4255, "Kr–C": 0.4239, "Molière": 0.4486}, "formulas'_errors_in_%_of_r²SCAN's_distance": {"ZBL": 0.7, "Kr–C": 0.4, "Molière": 6.2}, "of_the_methods_but_Hartree–Fock": {"spread_in_%_of_r²SCAN's_distance": 0.2, "against_ZBL": "all stop the atoms closer together"}}]}, "momentum_transfer_cross_section": {"about": "The classical scattering integral of 1 − cos θ over the impact area, at that energy in the centre-of-mass frame, by our own quadrature. A calculated curve counts only where it's positive, so the pair's attraction is left out. The nuclear stopping is the energy that the moving atom loses to one at rest, integrated over the impact area, and so is that area times half its loss in a head-on collision. It's for the elements' mean masses, and leaves out electronic stopping.", "values": [{"energy_eV": 100, "area_Å²": {"r²SCAN": 4.25, "LDA": 4.21, "PBE0": 4.26, "ωB97M-V": 4.27, "Hartree–Fock": 4.34, "MP2": 4.26, "CCSD(T)": 4.28, "ZBL": 4.66, "Kr–C": 4.49, "Molière": 5.04}, "formulas'_errors_in_%_of_r²SCAN's_area": {"ZBL": 9.6, "Kr–C": 5.7, "Molière": 18.5}, "nuclear_stopping": {"Ga on Rb": {"energy_in_the_laboratory_eV": 182, "eV_Å²": {"r²SCAN": 382.0, "ZBL": 419.0}}, "Rb on Ga": {"energy_in_the_laboratory_eV": 223, "eV_Å²": {"r²SCAN": 468.0, "ZBL": 513.0}}}}, {"energy_eV": 300, "area_Å²": {"r²SCAN": 2.55, "LDA": 2.53, "PBE0": 2.55, "ωB97M-V": 2.55, "Hartree–Fock": 2.56, "MP2": 2.55, "CCSD(T)": 2.55, "ZBL": 2.79, "Kr–C": 2.74, "Molière": 3.18}, "formulas'_errors_in_%_of_r²SCAN's_area": {"ZBL": 9.8, "Kr–C": 7.6, "Molière": 25.0}, "nuclear_stopping": {"Ga on Rb": {"energy_in_the_laboratory_eV": 545, "eV_Å²": {"r²SCAN": 686.0, "ZBL": 753.0}}, "Rb on Ga": {"energy_in_the_laboratory_eV": 668, "eV_Å²": {"r²SCAN": 841.0, "ZBL": 923.0}}}}, {"energy_eV": 1000, "area_Å²": {"r²SCAN": 1.4, "LDA": 1.4, "PBE0": 1.4, "ωB97M-V": 1.4, "Hartree–Fock": 1.4, "MP2": 1.4, "CCSD(T)": 1.4, "ZBL": 1.47, "Kr–C": 1.45, "Molière": 1.72}, "formulas'_errors_in_%_of_r²SCAN's_area": {"ZBL": 4.9, "Kr–C": 3.4, "Molière": 22.8}, "nuclear_stopping": {"Ga on Rb": {"energy_in_the_laboratory_eV": 1816, "eV_Å²": {"r²SCAN": 1260.0, "ZBL": 1320.0}}, "Rb on Ga": {"energy_in_the_laboratory_eV": 2226, "eV_Å²": {"r²SCAN": 1540.0, "ZBL": 1620.0}}}}, {"energy_eV": 3000, "area_Å²": {"r²SCAN": 0.734, "LDA": 0.731, "PBE0": 0.733, "ωB97M-V": 0.734, "Hartree–Fock": 0.735, "MP2": 0.735, "CCSD(T)": 0.735, "ZBL": 0.745, "Kr–C": 0.738, "Molière": 0.854}, "formulas'_errors_in_%_of_r²SCAN's_area": {"ZBL": 1.5, "Kr–C": 0.6, "Molière": 16.4}, "nuclear_stopping": {"Ga on Rb": {"energy_in_the_laboratory_eV": 5447, "eV_Å²": {"r²SCAN": 1980.0, "ZBL": 2010.0}}, "Rb on Ga": {"energy_in_the_laboratory_eV": 6677, "eV_Å²": {"r²SCAN": 2420.0, "ZBL": 2460.0}}}}]}, "electronic_states": {"about": "In r²SCAN. The screening is the energy as a share of the bare nuclei's repulsion. The spin is the excess of electrons with one spin over those with the other, or 2S. Where S² is well over S(S + 1), the determinant mixes several spin states, and its spin needn't be the true ground state's. Other methods' spins are given where their lowest configuration's differs. A dipole is positive if the second atom's end is. The next configuration's energy is over the lowest's, and is given only where one that was run lies within 1 eV. It has to differ in its numbers of σ, π, δ or φ electrons, or of doubly filled orbitals.", "values": [{"distance_Å": 0.25, "screening": 0.176, "electrons": "27 σ, 29 π, 12 δ", "spin": 2, "S²": 2.0, "highest_filled_level_eV": -3.77, "dipole_D": -0.84, "next_configuration_eV": 0.58, "starts_tried": 11}, {"distance_Å": 0.3, "screening": 0.136, "electrons": "28 σ, 28 π, 12 δ", "spin": 0, "S²": 0.0, "highest_filled_level_eV": -3.44, "dipole_D": 6.39, "starts_tried": 12}, {"distance_Å": 0.35, "screening": 0.106, "electrons": "28 σ, 28 π, 12 δ", "spin": 0, "S²": 0.0, "highest_filled_level_eV": -4.23, "dipole_D": 5.86, "starts_tried": 12}, {"distance_Å": 0.4, "screening": 0.0847, "electrons": "28 σ, 28 π, 12 δ", "spin": 0, "S²": 0.0, "highest_filled_level_eV": -6.09, "dipole_D": 4.05, "starts_tried": 6}, {"distance_Å": 0.45, "screening": 0.068, "electrons": "28 σ, 28 π, 12 δ", "spin": 0, "S²": 0.0, "highest_filled_level_eV": -3.97, "dipole_D": 1.82, "starts_tried": 14}, {"distance_Å": 0.5, "screening": 0.0553, "electrons": "28 σ, 28 π, 12 δ", "spin": 0, "S²": 0.0, "highest_filled_level_eV": -3.09, "dipole_D": 1.23, "next_configuration_eV": 0.35, "starts_tried": 22}, {"distance_Å": 0.6, "screening": 0.0379, "electrons": "29 σ, 30 π, 9 δ", "spin": 4, "S²": 6.01, "highest_filled_level_eV": -3.57, "dipole_D": 2.61, "next_configuration_eV": 0.41, "starts_tried": 35}, {"distance_Å": 0.7, "screening": 0.0245, "electrons": "30 σ, 30 π, 8 δ", "spin": 2, "S²": 2.02, "highest_filled_level_eV": -3.19, "dipole_D": 3.9, "next_configuration_eV": 0.81, "starts_tried": 20}, {"distance_Å": 0.8, "screening": 0.0163, "electrons": "30 σ, 30 π, 8 δ", "spin": 2, "S²": 2.02, "highest_filled_level_eV": -3.15, "dipole_D": 4.48, "starts_tried": 18}, {"distance_Å": 0.9, "screening": 0.0113, "electrons": "30 σ, 30 π, 8 δ", "spin": 2, "S²": 2.01, "highest_filled_level_eV": -3.17, "dipole_D": 5.03, "starts_tried": 16}, {"distance_Å": 1.0, "screening": 0.00814, "electrons": "30 σ, 30 π, 8 δ", "spin": 2, "S²": 2.01, "highest_filled_level_eV": -3.2, "dipole_D": 5.5, "starts_tried": 15}, {"distance_Å": 1.1, "screening": 0.00597, "electrons": "30 σ, 30 π, 8 δ", "spin": 2, "S²": 2.01, "highest_filled_level_eV": -3.22, "dipole_D": 5.91, "starts_tried": 16}, {"distance_Å": 1.2, "screening": 0.00441, "electrons": "30 σ, 30 π, 8 δ", "spin": 2, "S²": 2.01, "highest_filled_level_eV": -3.22, "dipole_D": 6.25, "starts_tried": 16}, {"distance_Å": 1.3, "screening": 0.00326, "electrons": "30 σ, 30 π, 8 δ", "spin": 2, "S²": 2.01, "highest_filled_level_eV": -3.2, "dipole_D": 6.54, "starts_tried": 16}, {"distance_Å": 1.4, "screening": 0.00242, "electrons": "30 σ, 30 π, 8 δ", "spin": 2, "S²": 2.01, "highest_filled_level_eV": -3.17, "dipole_D": 6.76, "starts_tried": 16}, {"distance_Å": 1.5, "screening": 0.0018, "electrons": "30 σ, 30 π, 8 δ", "spin": 2, "S²": 2.01, "highest_filled_level_eV": -3.12, "dipole_D": 6.93, "starts_tried": 16}, {"distance_Å": 1.6, "screening": 0.00134, "electrons": "30 σ, 30 π, 8 δ", "spin": 2, "S²": 2.01, "highest_filled_level_eV": -3.06, "dipole_D": 7.04, "starts_tried": 16}, {"distance_Å": 1.8, "screening": 0.000754, "electrons": "30 σ, 30 π, 8 δ", "spin": 2, "S²": 2.01, "highest_filled_level_eV": -2.93, "dipole_D": 7.15, "starts_tried": 15}, {"distance_Å": 2.0, "screening": 0.000412, "electrons": "30 σ, 30 π, 8 δ", "spin": 2, "S²": 2.01, "highest_filled_level_eV": -2.81, "dipole_D": 7.22, "starts_tried": 15}, {"distance_Å": 2.2, "screening": 0.000202, "electrons": "30 σ, 30 π, 8 δ", "spin": 2, "S²": 2.01, "highest_filled_level_eV": -2.69, "dipole_D": 7.37, "next_configuration_eV": 0.98, "starts_tried": 15}, {"distance_Å": 2.4, "screening": 7.27e-05, "electrons": "30 σ, 30 π, 8 δ", "spin": 2, "S²": 2.01, "highest_filled_level_eV": -2.59, "dipole_D": 7.67, "next_configuration_eV": 0.64, "starts_tried": 15}, {"distance_Å": 2.6, "screening": -4.61e-06, "electrons": "30 σ, 30 π, 8 δ", "spin": 2, "S²": 2.01, "highest_filled_level_eV": -2.5, "dipole_D": 8.11, "next_configuration_eV": 0.32, "starts_tried": 15}, {"distance_Å": 2.8, "screening": -4.57e-05, "electrons": "30 σ, 30 π, 8 δ", "spin": 2, "S²": 2.01, "highest_filled_level_eV": -2.4, "dipole_D": 8.67, "next_configuration_eV": 0.04, "starts_tried": 17}]}, "convergence_with_the_basis": [{"distance_Å": 0.4, "r²SCAN_eV": {"double_zeta": 3539.8, "triple_zeta": 3497.3, "quadruple_zeta": 3494.2}, "triple_over_quadruple_in_%": 0.1}, {"distance_Å": 0.8, "r²SCAN_eV": {"double_zeta": 338.8, "triple_zeta": 336.5, "quadruple_zeta": 335.8}, "triple_over_quadruple_in_%": 0.2}, {"distance_Å": 1.4, "r²SCAN_eV": {"double_zeta": 28.73, "triple_zeta": 28.52, "quadruple_zeta": 28.37}, "triple_over_quadruple_in_%": 0.5}, {"distance_Å": 2.0, "r²SCAN_eV": {"double_zeta": 3.438, "triple_zeta": 3.4, "quadruple_zeta": 3.373}, "triple_over_quadruple_in_%": 0.8}], "against_VASP": {"about": "How close VASP's PAW files can come. These are other runs than those above: r²SCAN without spin and with Fermi smearing of 0.3 eV, for the pair and its atoms, so that both codes treat spin and occupations alike. The values are free energies. VASP had its PBE-made files, a cubic box of 11 Å and the stated cutoff. Its error is against PySCF with all electrons, and includes those of its frozen cores, its overlapping spheres, its cutoff and its box, and that of PySCF's basis. The box's reached 3.5% in tests with Cs, at 3 eV. VASP's error is given as a percentage only where the all-electron repulsion is over 3 eV. A null is a run that didn't converge or finish, as VASP's may not where its spheres overlap far.", "values": [{"distance_Å": 0.9, "all_electrons_eV": 208.4, "VASP_eV": {"Ga and Rb_pv at 400 eV": 86.45, "Ga_d and Rb_sv at 400 eV": 273.1, "Ga_sv_GW and Rb_sv_GW at 900 eV": 274.8}, "error_in_%": {"Ga and Rb_pv at 400 eV": -58.5, "Ga_d and Rb_sv at 400 eV": 31.0, "Ga_sv_GW and Rb_sv_GW at 900 eV": 31.9}}, {"distance_Å": 1.0, "all_electrons_eV": 135.0, "VASP_eV": {"Ga and Rb_pv at 400 eV": 62.23, "Ga_d and Rb_sv at 400 eV": 176.9, "Ga_sv_GW and Rb_sv_GW at 900 eV": 175.7}, "error_in_%": {"Ga and Rb_pv at 400 eV": -53.9, "Ga_d and Rb_sv at 400 eV": 31.0, "Ga_sv_GW and Rb_sv_GW at 900 eV": 30.1}}, {"distance_Å": 1.1, "all_electrons_eV": 90.12, "VASP_eV": {"Ga and Rb_pv at 400 eV": 44.78, "Ga_d and Rb_sv at 400 eV": 115.9, "Ga_sv_GW and Rb_sv_GW at 900 eV": 110.3}, "error_in_%": {"Ga and Rb_pv at 400 eV": -50.3, "Ga_d and Rb_sv at 400 eV": 28.6, "Ga_sv_GW and Rb_sv_GW at 900 eV": 22.4}}, {"distance_Å": 1.2, "all_electrons_eV": 61.15, "VASP_eV": {"Ga and Rb_pv at 400 eV": 32.34, "Ga_d and Rb_sv at 400 eV": 76.89, "Ga_sv_GW and Rb_sv_GW at 900 eV": 68.98}, "error_in_%": {"Ga and Rb_pv at 400 eV": -47.1, "Ga_d and Rb_sv at 400 eV": 25.7, "Ga_sv_GW and Rb_sv_GW at 900 eV": 12.8}}, {"distance_Å": 1.3, "all_electrons_eV": 41.92, "VASP_eV": {"Ga and Rb_pv at 400 eV": 23.61, "Ga_d and Rb_sv at 400 eV": 51.11, "Ga_sv_GW and Rb_sv_GW at 900 eV": 44.19}, "error_in_%": {"Ga and Rb_pv at 400 eV": -43.7, "Ga_d and Rb_sv at 400 eV": 21.9, "Ga_sv_GW and Rb_sv_GW at 900 eV": 5.4}}, {"distance_Å": 1.4, "all_electrons_eV": 29.01, "VASP_eV": {"Ga and Rb_pv at 400 eV": 17.56, "Ga_d and Rb_sv at 400 eV": 33.99, "Ga_sv_GW and Rb_sv_GW at 900 eV": 29.39}, "error_in_%": {"Ga and Rb_pv at 400 eV": -39.5, "Ga_d and Rb_sv at 400 eV": 17.1, "Ga_sv_GW and Rb_sv_GW at 900 eV": 1.3}}, {"distance_Å": 1.5, "all_electrons_eV": 20.29, "VASP_eV": {"Ga and Rb_pv at 400 eV": 13.35, "Ga_d and Rb_sv at 400 eV": 22.82, "Ga_sv_GW and Rb_sv_GW at 900 eV": 20.22}, "error_in_%": {"Ga and Rb_pv at 400 eV": -34.2, "Ga_d and Rb_sv at 400 eV": 12.4, "Ga_sv_GW and Rb_sv_GW at 900 eV": -0.4}}, {"distance_Å": 1.6, "all_electrons_eV": 14.36, "VASP_eV": {"Ga and Rb_pv at 400 eV": 10.35, "Ga_d and Rb_sv at 400 eV": 15.59, "Ga_sv_GW and Rb_sv_GW at 900 eV": 14.27}, "error_in_%": {"Ga and Rb_pv at 400 eV": -27.9, "Ga_d and Rb_sv at 400 eV": 8.6, "Ga_sv_GW and Rb_sv_GW at 900 eV": -0.6}}, {"distance_Å": 1.8, "all_electrons_eV": 7.4, "VASP_eV": {"Ga and Rb_pv at 400 eV": 6.384, "Ga_d and Rb_sv at 400 eV": 7.762, "Ga_sv_GW and Rb_sv_GW at 900 eV": 7.436}, "error_in_%": {"Ga and Rb_pv at 400 eV": -13.7, "Ga_d and Rb_sv at 400 eV": 4.9, "Ga_sv_GW and Rb_sv_GW at 900 eV": 0.5}}, {"distance_Å": 2.0, "all_electrons_eV": 3.865, "VASP_eV": {"Ga and Rb_pv at 400 eV": 3.825, "Ga_d and Rb_sv at 400 eV": 4.056, "Ga_sv_GW and Rb_sv_GW at 900 eV": 3.947}, "error_in_%": {"Ga and Rb_pv at 400 eV": -1.0, "Ga_d and Rb_sv at 400 eV": 4.9, "Ga_sv_GW and Rb_sv_GW at 900 eV": 2.1}}, {"distance_Å": 2.2, "all_electrons_eV": 1.953, "VASP_eV": {"Ga and Rb_pv at 400 eV": 2.113, "Ga_d and Rb_sv at 400 eV": 2.086, "Ga_sv_GW and Rb_sv_GW at 900 eV": 2.043}}]}, "run_times": ["a free atom's levels in PySCF, in r²SCAN and then Hartree–Fock, to choose its frozen core, 2 runs (1 atoms): 3 to 5 s each on 16 vCPUs (AMD EPYC).", "all-electron runs of a free atom in PySCF: a search of its configurations in r²SCAN, and then LDA, PBE0, ωB97M-V, Hartree–Fock, MP2 and CCSD(T), 2 runs (1 atoms): 23 to 30 s each on 16 vCPUs (AMD EPYC).", "all-electron runs of the pair at each distance in PySCF: a search of its configurations in r²SCAN, and then LDA, PBE0, ωB97M-V, Hartree–Fock, MP2 and CCSD(T) (2 atoms): 3,368 s on 32 vCPUs (Intel Xeon).", "a search of the pair's configurations, in all-electron Hartree–Fock in PySCF (2 atoms): 2,750 s on 16 vCPUs (AMD EPYC).", "all-electron r²SCAN single points without spin in PySCF, of the pair and its atoms (2 atoms): 78 s on 16 vCPUs (AMD EPYC)."]}